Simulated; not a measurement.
{"series": "Monolayers of α-In₂Se₃'s type, with X–Ga–Se–Ga–Te from the bottom", "what_changes": "the element X", "about": "These values are gathered from the members' own records, and the series may have further members that aren't given here. A pair of members is compared in the methods that have both. The methods disagree on it if two put it in opposite orders, each by more than any stated margin, and it's otherwise too close to tell if one is within that margin. Signs are counted likewise. A percentage is null where the mean size is within the margin. Agreement between methods doesn't show that they're right.", "quantities": [{"quantity": "the size of the polarisation, in pC/m", "methods_and_checks": ["Plane-wave PAW DFT in VASP, for free-standing layers with static nuclei, each in its method's own structure. Any values in HSE06 or the RPA are instead single points on the r²SCAN+rVV10 structures. Each layer's type of structure is assumed, and it may never have been made in that form. The cell is hexagonal, with 5 atoms. In the polar form the planes are stacked as AbBcA from the bottom, so that the lower metal is fourfold and the upper one sixfold, and reversal swaps those. The polar shift is the middle anion's height over the metals' mean. A metal counts as sixfold if its second distance to that anion is under 1.38 times its first, unless both metals' are over 1.3 times and they have slid over 0.3 of the lattice constant from the stacking AbCaB. The barrier is the top of the path over the polar form, with that form's lattice held. Polarisations, energies and gaps weren't checked against measurements. r²SCAN+rVV10's polar displacements are 21% off those measured in bulk crystals."], "members": [{"member": "Ga₂SeTe₂ (Te–Ga–Se–Ga–Te from the bottom)", "note": "In r²SCAN+rVV10 and r²SCAN it's unstable, and is left out. In r²SCAN+rVV10, r²SCAN, PBEsol and LDA another form lies lower. In PBEsol and LDA its path has a deeper well, and so a climb that is greater than the barrier. In r²SCAN+rVV10, r²SCAN, PBEsol and LDA its energies are single points with 18×18 k-points, which is finer than in most cases. Its own record lists a doubt.", "PBEsol": 7.86, "LDA": 8.13}, {"member": "Ga₂Se₂Te (Se–Ga–Se–Ga–Te from the bottom)", "note": "In r²SCAN+rVV10 and r²SCAN another form lies lower. In r²SCAN+rVV10, r²SCAN and HSE06 its path has a deeper well, and so a climb that is greater than the barrier. Its two polarities differ, and r²SCAN+rVV10's barrier back is 20 meV. In r²SCAN+rVV10, r²SCAN, PBEsol and LDA its energies are single points with 18×18 k-points, which is finer than in most cases. In PBEsol, PBEsol with spin–orbit coupling and LDA a gap is under 0.15 eV, or closed. So small a gap is rough, since the k-mesh and the smearing can move it by a few hundredths of an eV or more. Its own record lists a doubt.", "r²SCAN+rVV10": 6.95, "r²SCAN": 6.64, "PBEsol": 6.5, "LDA": 6.5, "HSE06": 7.39}], "agreement": {"margin": 0.1, "all methods": {"on_each_member's_sign": {"agree": 2, "disagree": 0}, "on_each_pair's_order": {"agree": 1, "disagree": 0}}, "LDA against PBEsol": {"on_each_member's_sign": {"agree": 2, "disagree": 0}, "on_each_pair's_order": {"agree": 1, "disagree": 0}, "mean_difference": 0.135, "mean_absolute_difference_as_percent_of_the_mean_size": 1.9, "mean_absolute_difference_in_changes_between_members_as_percent_of_their_mean_size": 19.9}}}, {"quantity": "the barrier to uniform reversal with the lattice held, in meV per cell", "methods_and_checks": ["Plane-wave PAW DFT in VASP, for free-standing layers with static nuclei, each in its method's own structure. Any values in HSE06 or the RPA are instead single points on the r²SCAN+rVV10 structures. Each layer's type of structure is assumed, and it may never have been made in that form. The cell is hexagonal, with 5 atoms. In the polar form the planes are stacked as AbBcA from the bottom, so that the lower metal is fourfold and the upper one sixfold, and reversal swaps those. The polar shift is the middle anion's height over the metals' mean. A metal counts as sixfold if its second distance to that anion is under 1.38 times its first, unless both metals' are over 1.3 times and they have slid over 0.3 of the lattice constant from the stacking AbCaB. The barrier is the top of the path over the polar form, with that form's lattice held. Polarisations, energies and gaps weren't checked against measurements. r²SCAN+rVV10's polar displacements are 21% off those measured in bulk crystals."], "members": [{"member": "Ga₂SeTe₂ (Te–Ga–Se–Ga–Te from the bottom)", "note": "In r²SCAN+rVV10 and r²SCAN it's unstable, and is left out. In r²SCAN+rVV10, r²SCAN, PBEsol and LDA another form lies lower. In PBEsol and LDA its path has a deeper well, and so a climb that is greater than the barrier. In r²SCAN+rVV10, r²SCAN, PBEsol and LDA its energies are single points with 18×18 k-points, which is finer than in most cases. Its own record lists a doubt.", "PBEsol": 5.14, "LDA": 10.2}, {"member": "Ga₂Se₂Te (Se–Ga–Se–Ga–Te from the bottom)", "note": "In r²SCAN+rVV10 and r²SCAN another form lies lower. In r²SCAN+rVV10, r²SCAN and HSE06 its path has a deeper well, and so a climb that is greater than the barrier. Its two polarities differ, and r²SCAN+rVV10's barrier back is 20 meV. In r²SCAN+rVV10, r²SCAN, PBEsol and LDA its energies are single points with 18×18 k-points, which is finer than in most cases. In PBEsol, PBEsol with spin–orbit coupling and LDA a gap is under 0.15 eV, or closed. So small a gap is rough, since the k-mesh and the smearing can move it by a few hundredths of an eV or more. Its own record lists a doubt.", "r²SCAN+rVV10": 43.05, "r²SCAN": 33.19, "PBEsol": 82.9, "LDA": 93.49, "HSE06": 39.42}], "agreement": {"margin": 0.5, "all methods": {"on_each_member's_sign": {"agree": 2, "disagree": 0}, "on_each_pair's_order": {"agree": 1, "disagree": 0}}, "LDA against PBEsol": {"on_each_member's_sign": {"agree": 2, "disagree": 0}, "on_each_pair's_order": {"agree": 1, "disagree": 0}, "mean_difference": 7.82, "mean_absolute_difference_as_percent_of_the_mean_size": 17.8, "mean_absolute_difference_in_changes_between_members_as_percent_of_their_mean_size": 7.1}}}, {"quantity": "the energy with sixfold metals and the middle anion centred (AbCaB) over the polar form's, on that form's lattice, in meV per cell", "methods_and_checks": ["Plane-wave PAW DFT in VASP, for free-standing layers with static nuclei, each in its method's own structure. Any values in HSE06 or the RPA are instead single points on the r²SCAN+rVV10 structures. Each layer's type of structure is assumed, and it may never have been made in that form. The cell is hexagonal, with 5 atoms. In the polar form the planes are stacked as AbBcA from the bottom, so that the lower metal is fourfold and the upper one sixfold, and reversal swaps those. The polar shift is the middle anion's height over the metals' mean. A metal counts as sixfold if its second distance to that anion is under 1.38 times its first, unless both metals' are over 1.3 times and they have slid over 0.3 of the lattice constant from the stacking AbCaB. The barrier is the top of the path over the polar form, with that form's lattice held. Polarisations, energies and gaps weren't checked against measurements. r²SCAN+rVV10's polar displacements are 21% off those measured in bulk crystals."], "members": [{"member": "Ga₂SeTe₂ (Te–Ga–Se–Ga–Te from the bottom)", "note": "In r²SCAN+rVV10 and r²SCAN it's unstable, and is left out. In r²SCAN+rVV10, r²SCAN, PBEsol and LDA another form lies lower. In PBEsol and LDA its path has a deeper well, and so a climb that is greater than the barrier. In r²SCAN+rVV10, r²SCAN, PBEsol and LDA its energies are single points with 18×18 k-points, which is finer than in most cases. Its own record lists a doubt.", "PBEsol": 547.09, "LDA": 508.74}, {"member": "Ga₂Se₂Te (Se–Ga–Se–Ga–Te from the bottom)", "note": "In r²SCAN+rVV10 and r²SCAN another form lies lower. In r²SCAN+rVV10, r²SCAN and HSE06 its path has a deeper well, and so a climb that is greater than the barrier. Its two polarities differ, and r²SCAN+rVV10's barrier back is 20 meV. In r²SCAN+rVV10, r²SCAN, PBEsol and LDA its energies are single points with 18×18 k-points, which is finer than in most cases. In PBEsol, PBEsol with spin–orbit coupling and LDA a gap is under 0.15 eV, or closed. So small a gap is rough, since the k-mesh and the smearing can move it by a few hundredths of an eV or more. Its own record lists a doubt.", "r²SCAN+rVV10": 544.19, "r²SCAN": 614.72, "PBEsol": 370.89, "LDA": 329.64, "HSE06": 618.23}], "agreement": {"margin": 0.5, "all methods": {"on_each_member's_sign": {"agree": 2, "disagree": 0}, "on_each_pair's_order": {"agree": 1, "disagree": 0}}, "LDA against PBEsol": {"on_each_member's_sign": {"agree": 2, "disagree": 0}, "on_each_pair's_order": {"agree": 1, "disagree": 0}, "mean_difference": -39.8, "mean_absolute_difference_as_percent_of_the_mean_size": 8.7, "mean_absolute_difference_in_changes_between_members_as_percent_of_their_mean_size": 1.6}}}, {"quantity": "the polar shift, in Å", "methods_and_checks": ["Plane-wave PAW DFT in VASP, for free-standing layers with static nuclei, each in its method's own structure. Any values in HSE06 or the RPA are instead single points on the r²SCAN+rVV10 structures. Each layer's type of structure is assumed, and it may never have been made in that form. The cell is hexagonal, with 5 atoms. In the polar form the planes are stacked as AbBcA from the bottom, so that the lower metal is fourfold and the upper one sixfold, and reversal swaps those. The polar shift is the middle anion's height over the metals' mean. A metal counts as sixfold if its second distance to that anion is under 1.38 times its first, unless both metals' are over 1.3 times and they have slid over 0.3 of the lattice constant from the stacking AbCaB. The barrier is the top of the path over the polar form, with that form's lattice held. Polarisations, energies and gaps weren't checked against measurements. r²SCAN+rVV10's polar displacements are 21% off those measured in bulk crystals."], "members": [{"member": "Ga₂SeTe₂ (Te–Ga–Se–Ga–Te from the bottom)", "note": "In r²SCAN+rVV10 and r²SCAN it's unstable, and is left out. In r²SCAN+rVV10, r²SCAN, PBEsol and LDA another form lies lower. In PBEsol and LDA its path has a deeper well, and so a climb that is greater than the barrier. In r²SCAN+rVV10, r²SCAN, PBEsol and LDA its energies are single points with 18×18 k-points, which is finer than in most cases. Its own record lists a doubt.", "PBEsol": 0.411, "LDA": 0.409}, {"member": "Ga₂Se₂Te (Se–Ga–Se–Ga–Te from the bottom)", "note": "In r²SCAN+rVV10 and r²SCAN another form lies lower. In r²SCAN+rVV10, r²SCAN and HSE06 its path has a deeper well, and so a climb that is greater than the barrier. Its two polarities differ, and r²SCAN+rVV10's barrier back is 20 meV. In r²SCAN+rVV10, r²SCAN, PBEsol and LDA its energies are single points with 18×18 k-points, which is finer than in most cases. In PBEsol, PBEsol with spin–orbit coupling and LDA a gap is under 0.15 eV, or closed. So small a gap is rough, since the k-mesh and the smearing can move it by a few hundredths of an eV or more. Its own record lists a doubt.", "r²SCAN+rVV10": 0.381, "r²SCAN": 0.381, "PBEsol": 0.407, "LDA": 0.405}], "agreement": {"margin": 0.01, "all methods": {"on_each_member's_sign": {"agree": 2, "disagree": 0}, "on_each_pair's_order": {"agree": 0, "disagree": 0, "too_close_to_tell": 1}}, "LDA against PBEsol": {"on_each_member's_sign": {"agree": 2, "disagree": 0}, "on_each_pair's_order": {"agree": 0, "disagree": 0, "too_close_to_tell": 1}, "mean_difference": -0.002, "mean_absolute_difference_as_percent_of_the_mean_size": 0.5, "mean_absolute_difference_in_changes_between_members_as_percent_of_their_mean_size": null}}}, {"quantity": "the gap, in eV", "methods_and_checks": ["Plane-wave PAW DFT in VASP, for free-standing layers with static nuclei, each in its method's own structure. Any values in HSE06 or the RPA are instead single points on the r²SCAN+rVV10 structures. Each layer's type of structure is assumed, and it may never have been made in that form. The cell is hexagonal, with 5 atoms. In the polar form the planes are stacked as AbBcA from the bottom, so that the lower metal is fourfold and the upper one sixfold, and reversal swaps those. The polar shift is the middle anion's height over the metals' mean. A metal counts as sixfold if its second distance to that anion is under 1.38 times its first, unless both metals' are over 1.3 times and they have slid over 0.3 of the lattice constant from the stacking AbCaB. The barrier is the top of the path over the polar form, with that form's lattice held. Polarisations, energies and gaps weren't checked against measurements. r²SCAN+rVV10's polar displacements are 21% off those measured in bulk crystals."], "members": [{"member": "Ga₂SeTe₂ (Te–Ga–Se–Ga–Te from the bottom)", "note": "In r²SCAN+rVV10 and r²SCAN it's unstable, and is left out. In r²SCAN+rVV10, r²SCAN, PBEsol and LDA another form lies lower. In PBEsol and LDA its path has a deeper well, and so a climb that is greater than the barrier. In r²SCAN+rVV10, r²SCAN, PBEsol and LDA its energies are single points with 18×18 k-points, which is finer than in most cases. Its own record lists a doubt.", "PBEsol": 0.575, "PBEsol with spin–orbit coupling": 0.3, "LDA": 0.501}, {"member": "Ga₂Se₂Te (Se–Ga–Se–Ga–Te from the bottom)", "note": "In r²SCAN+rVV10 and r²SCAN another form lies lower. In r²SCAN+rVV10, r²SCAN and HSE06 its path has a deeper well, and so a climb that is greater than the barrier. Its two polarities differ, and r²SCAN+rVV10's barrier back is 20 meV. In r²SCAN+rVV10, r²SCAN, PBEsol and LDA its energies are single points with 18×18 k-points, which is finer than in most cases. In PBEsol, PBEsol with spin–orbit coupling and LDA a gap is under 0.15 eV, or closed. So small a gap is rough, since the k-mesh and the smearing can move it by a few hundredths of an eV or more. Its own record lists a doubt.", "r²SCAN+rVV10": 0.286, "r²SCAN": 0.307, "PBEsol": -0.008, "PBEsol with spin–orbit coupling": 0.014, "LDA": -0.008, "HSE06": 0.602}], "agreement": {"margin": 0.02, "all methods": {"on_each_member's_sign": {"agree": 1, "disagree": 0, "too_close_to_tell": 1}, "on_each_pair's_order": {"agree": 1, "disagree": 0}}, "PBEsol with spin–orbit coupling against PBEsol": {"on_each_member's_sign": {"agree": 1, "disagree": 0, "too_close_to_tell": 1}, "on_each_pair's_order": {"agree": 1, "disagree": 0}, "mean_difference": -0.126, "mean_absolute_difference_as_percent_of_the_mean_size": 50.9, "mean_absolute_difference_in_changes_between_members_as_percent_of_their_mean_size": 50.9}, "LDA against PBEsol": {"on_each_member's_sign": {"agree": 1, "disagree": 0, "too_close_to_tell": 1}, "on_each_pair's_order": {"agree": 1, "disagree": 0}, "mean_difference": -0.037, "mean_absolute_difference_as_percent_of_the_mean_size": 12.7, "mean_absolute_difference_in_changes_between_members_as_percent_of_their_mean_size": 12.7}}}]}